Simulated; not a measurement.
{"series": "The resistivity of foreign atoms on the Al site 2b of Al3Ir", "what_changes": "the foreign element", "about": "These values are gathered from the members' own records, and the series may have further members that aren't given here. A pair of members is compared in the methods that have both. The methods disagree on it if two put it in opposite orders, each by more than any stated margin, and it's otherwise too close to tell if one is within that margin. Signs are counted likewise. A percentage is null where the mean size is within the margin. Agreement between methods doesn't show that they're right.", "quantities": [{"quantity": "the added resistivity in the dilute limit, in µΩ·cm per at.%, as a mean over directions", "methods_and_checks": ["The cold residual resistivity of a lone relaxed defect, by plane-wave PAW DFT, with no spin–orbit coupling. This method passed its lab check on elemental metals. The main method differed from the measured residual resistivities of 67 solutes and vacancies, in 12 elemental metals, by 30% on average, where our limit for passing is 35%. The 6 vacancies were off by a factor of 1.6 on average (5 too high), and the 12 solutes in cobalt by a factor of 1.6 on average (11 too low). The worst was a magnetic solute, too low by a factor of 4.9 in r²SCAN, but within a quarter in three other functionals. The main method differed from 6 less certain values, among them Ru's only two, by a factor of 2.3 on average. We found no measurement for Rh, Ir or a compound."], "members": [{"member": "C off the middle of the Al site 2b", "note": "In our separate runs, at a narrower smearing, this cold crystal has imaginary harmonic phonons in PBEsol and RPBE, though not in r²SCAN. A host atom has moved 0.97 Å from its site, so the name says only how the defect began, and the method is less reliable for it. Its r²SCAN energy of formation is about 0.4 eV lower than in the small cell, and so may not have converged. Even the large cell's outer half moves by 0.04 Å (rms), where under 0.01 is usual, so the defect's resistivity and energy may depend on the cell. In r²SCAN it lies 0.7 eV above two separate defects, C between the sites and a vacancy on the Al site 2b, so it's probably only metastable against parting into those.", "r²SCAN": 60.3, "PBEsol": 51.4, "RPBE": 53.0, "LAK": 60.1}, {"member": "N begun on the Al site 2b, with a host atom displaced", "note": "In our separate runs, at a narrower smearing, this cold crystal has imaginary harmonic phonons in PBEsol and RPBE, though not in r²SCAN. The small cell's value is 46% lower, so the large one's may not have converged. A host atom has moved 2.58 Å from its site, so the name says only how the defect began, and the method is less reliable for it. Its r²SCAN energy of formation is about 1.9 eV lower than in the small cell, and so may not have converged. Even the large cell's outer half moves by 0.06 Å (rms), where under 0.01 is usual, so the defect's resistivity and energy may depend on the cell.", "r²SCAN": 118.0, "PBEsol": 96.4, "RPBE": 97.7, "LAK": 114.0}, {"member": "O bound to a vacancy on the Al site 2b", "note": "In our separate runs, at a narrower smearing, this cold crystal has imaginary harmonic phonons in PBEsol and RPBE, though not in r²SCAN. The small cell's value is 61% higher, so the large one's may not have converged. A host atom has moved 0.69 Å from its site, so the method is less reliable for it. Its r²SCAN energy of formation is about 1.0 eV lower than in the small cell, and so may not have converged. Even the large cell's outer half moves by 0.04 Å (rms), where under 0.01 is usual, so the defect's resistivity and energy may depend on the cell.", "r²SCAN": 40.9, "PBEsol": 33.4, "RPBE": 33.2, "LAK": 40.0}, {"member": "Cl bound to a vacancy on the Al site 2b", "note": "In our separate runs, at a narrower smearing, this cold crystal has imaginary harmonic phonons in PBEsol and RPBE, though not in r²SCAN.", "r²SCAN": 106.0, "PBEsol": 87.5, "RPBE": 88.1, "LAK": 108.0}], "agreement": {"margin": 0.1, "all methods": {"on_each_member's_sign": {"agree": 4, "disagree": 0}, "on_each_pair's_order": {"agree": 6, "disagree": 0}}, "PBEsol against r²SCAN": {"on_each_member's_sign": {"agree": 4, "disagree": 0}, "on_each_pair's_order": {"agree": 6, "disagree": 0}, "mean_difference": -14.1, "mean_absolute_difference_as_percent_of_the_mean_size": 17.4, "mean_absolute_difference_in_changes_between_members_as_percent_of_their_mean_size": 18.7}, "RPBE against r²SCAN": {"on_each_member's_sign": {"agree": 4, "disagree": 0}, "on_each_pair's_order": {"agree": 6, "disagree": 0}, "mean_difference": -13.3, "mean_absolute_difference_as_percent_of_the_mean_size": 16.4, "mean_absolute_difference_in_changes_between_members_as_percent_of_their_mean_size": 17.8}, "LAK against r²SCAN": {"on_each_member's_sign": {"agree": 4, "disagree": 0}, "on_each_pair's_order": {"agree": 6, "disagree": 0}, "mean_difference": -0.775, "mean_absolute_difference_as_percent_of_the_mean_size": 2.2, "mean_absolute_difference_in_changes_between_members_as_percent_of_their_mean_size": 6.8}}}]}